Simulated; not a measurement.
{"formula": "BaPd(IO3)4", "space_group": "P1", "property": "relaxed structure and ground state", "method": {"name": "SCAN", "program": "VASP 6.6.1", "in_general": "The crystal is relaxed with density functional theory in VASP, a plane-wave PAW code, using SCAN, a meta-GGA functional, with spin. DFT starts from a learned potential's guess (PET-MAD or PET-OMat) where that lies near the starting structure, and from the starting structure too where the guess goes far. A few collinear magnetic orders are tried wherever a moment survives, and the relaxation keeps the starting symmetry unless such an order lowers it. All this is at 0 K, for perfectly ordered crystals, without zero-point energy, spin–orbit coupling, a Hubbard U or long-range dispersion forces. VASP gives the energies, forces and stresses, and our own optimiser moves the atoms and the cell, with the stress corrected for the finite cutoff."}, "structure": {"cell": {"a": 5.794, "b": 7.336, "c": 8.04, "alpha": 105.32, "beta": 94.04, "gamma": 112.8}, "sites": [["Ba", "1a", 0.0021, 0.0015, -0.0024], ["Pd", "1a", 0.2145, 0.9975, 0.4761], ["I", "1a", 0.3003, 0.6904, 0.6881], ["I", "1a", 0.3082, 0.6451, 0.1733], ["I", "1a", 0.6128, 0.3449, 0.8471], ["I", "1a", 0.6821, 0.3097, 0.3423], ["O", "1a", 0.0305, 0.3965, 0.0968], ["O", "1a", 0.0745, 0.7779, 0.5932], ["O", "1a", 0.1087, 0.7909, 0.2355], ["O", "1a", 0.167, 0.6929, 0.887], ["O", "1a", 0.2877, 0.2086, 0.7104], ["O", "1a", 0.338, 0.2163, 0.3561], ["O", "1a", 0.4247, 0.6462, 0.388], ["O", "1a", 0.4855, 0.3179, 0.0452], ["O", "1a", 0.5738, 0.9411, 0.7737], ["O", "1a", 0.6296, 0.6024, 0.8724], ["O", "1a", 0.684, 0.0631, 0.2265], ["O", "1a", 0.8125, 0.337, 0.5642]], "relaxed_in": "SCAN", "starting_structure": "a measured one from the Crystallography Open Database", "before_relaxation": {"space_group": "P1", "cell": {"a": 5.753, "b": 7.33, "c": 8.119, "alpha": 105.49, "beta": 94.39, "gamma": 112.42}, "sites": [["Ba", "1a", 0, 0, 0], ["Pd", "1a", 0.2128, 0.9973, 0.4757], ["I", "1a", 0.2985, 0.6913, 0.6889], ["I", "1a", 0.3077, 0.6441, 0.1756], ["I", "1a", 0.6072, 0.3428, 0.8489], ["I", "1a", 0.6821, 0.307, 0.3455], ["O", "1a", 0.0314, 0.3975, 0.0949], ["O", "1a", 0.0744, 0.7745, 0.5884], ["O", "1a", 0.1074, 0.7906, 0.2329], ["O", "1a", 0.1694, 0.6942, 0.8845], ["O", "1a", 0.2884, 0.212, 0.7066], ["O", "1a", 0.3424, 0.2166, 0.3568], ["O", "1a", 0.4244, 0.6466, 0.3865], ["O", "1a", 0.4844, 0.3097, 0.0453], ["O", "1a", 0.5784, 0.938, 0.7711], ["O", "1a", 0.6264, 0.6029, 0.8772], ["O", "1a", 0.6944, 0.0628, 0.227], ["O", "1a", 0.8134, 0.3406, 0.5641]]}}, "values": {"volume_Å3_per_atom": 16.56, "density_g_per_cm3": 5.26, "formation_energy_eV_per_atom": -0.8, "band_gap_eV": 2.45, "least_direct_gap_eV": 2.51, "magnetic_order": "none"}, "measured": ["Measured at an unlisted temperature: a = 5.753 Å, b = 7.330 Å, c = 8.119 Å, α = 105.49°, β = 94.39° and γ = 112.42° (Sun et al., Inorganic Chemistry, 2010; COD 4316840). The relaxed volume is 0.3% smaller. In the measured cell, the relaxed fractional coordinates put every atom within 0.06 Å of its measured place."], "notes_on_the_results": {"notes": ["Relaxed BaPd(IO₃)₄: space group P1, 18 atoms in the primitive cell, 16.56 Å³ per atom, 5.26 g/cm³", "Neighbours: Ba has 10 O at 2.73 to 3.37 Å [2 more O at 4.00 to 4.04 Å]. Pd has 4 O (2 at 1.99 and 2 at 2.01 Å) [PdO₄ square, angles 86 to 94°]. I1, I2, I3 and I4 have 3 O at 1.81 to 1.87 Å [IO₃ trigonal pyramid]. O1, O4, O8, O9, O10 and O11 have 1 I at 1.81 to 1.83 Å and 1 Ba at 2.73 to 2.78 Å. O2 and O5 have 1 I at 1.85 to 1.86 Å, 1 Pd at 1.99 to 2.01 Å (I–O–Pd 118 to 121°) and 1 Ba at 3.29 to 3.37 Å. O3 and O6 have 1 I at 1.86 to 1.87 Å, 1 Pd at 1.99 to 2.01 Å (I–O–Pd 115 to 117°) and 1 Ba at 2.93 to 3.00 Å. O7 and O12 have 1 I at 1.81 to 1.82 Å. The shortest Ba–Pd distance is 3.97 Å.", "Formation energy: −0.800 eV per atom, from bcc Ba (space group Im-3m), fcc Pd (space group Fm-3m, ferromagnetic in SCAN, unlike the real metal), solid I₂ (space group Cmce) and O₂ molecules.", "Magnetism: no moments survive from a start with parallel spins.", "Band gap (SCAN): 2.45 eV, indirect, from the zone-boundary point k = (0, 0, 0.5) to a point near k = (0.19, 0.33, −0.4). The least direct gap is 2.51 eV, at the zone-boundary point k = (0.5, 0, −0.5). Here k is in the reciprocal axes of the conventional cell."]}, "run_times": {"this_calculation": ["VASP, SCAN single point (18 atoms, 24 k-points, spin-polarised, light settings): 13 min on 4 vCPUs (AMD EPYC).", "VASP, SCAN single point (18 atoms, 80 k-points): 3.2 min on 16 vCPUs (Intel Xeon).", "The learned potential PET-OMat, finite-difference Hessian to precondition DFT's relaxation (18 atoms): 15 s on 4 vCPUs (AMD EPYC).", "VASP, SCAN relaxation (18 atoms, 24 k-points, 13 steps): 13 min on 16 vCPUs (AMD EPYC).", "VASP, SCAN single point with band energies (18 atoms, 36 k-points, bands at 230 k-points): 15 min on 16 vCPUs (Intel Xeon).", "Together these used 9.3 vCPU-hours."]}}